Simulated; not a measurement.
{"material": "amorphous SiO₂/largely crystalline HfO₂ with an oxide layer of 50% Mo and 50% P", "family": "dipole layers between amorphous silica and largely crystalline hafnia", "design": {"dopant": "Mo", "codopant": "P", "share": 50}, "added_cations_1e14_per_cm2": {"Mo": 3.63, "P": 3.63}, "method": "Learned potentials made this structure. NEP89 quenched the two films, and PET-MAD relaxed them, and then, with every mass set to 25 u, melted the middle of the stack at 5000 K, held it at 3200 K for 4.5 ps, cooled it to 1400 K in 9 ps and then to 100 K, and relaxed it. r²SCAN at 500 eV (PAW, Γ point, dipole correction) then relaxed it for up to 12 steps, towards 0.12 eV/Å. Atoms tagged 0 stayed where the potentials put them, and those tagged 2 moved as one body. The undoped stacks' and crystalline oxides' values were calculated beforehand in the DFT code, with the same PAW files. A threshold shift is the vacuum step of a blank, which is the same stack with a layer of HfO₂, less this stack's. In trials with P alone, no chain of bonds joined the silica to the hafnia in 3 of 16 cells. The shift of such a cell is that of two separate faces with the oxide between them, and not of a bonded gate stack.", "check_against_measurements": "This method missed its check: for six elements, differences between mean shifts were 0.32 V off, where 0.25 was allowed and predicting no change gives 0.44. That supports a large change's direction, and not its size. The other quantities are unchecked. No measured shift was compared for Mo. No measured shift was compared for P.", "limits": "There is no silicon channel, gate metal or fixed charge, and the layer was put at the interface by hand. The potentials have no explicit long-range electrostatics. PET-MAD's energies favour large dipoles more than r²SCAN's do, so it probably exaggerates differences between layers. The slab's free faces can set its gap. The melt's height is fixed by an assumed volume for each oxide, which the added thickness mostly repeats.", "note": "This is one small glass. Its step scatters from glass to glass by 0.6 to 1.2 V, depending on the layer, so only the mean of many is a prediction. A state's shares are as the DFT code divides it among the atoms, and another division would give other shares.", "zero_of_the_shifts": "The blank only adds HfO₂ to HfO₂, which should shift nothing, yet its vacuum step lies 0.26 ± 0.05 V from that of the stack with no layer, for an unknown cause. So the zero of these shifts is unsure by about that much, and those from the blank were mostly more negative than the measured ones.", "threshold_shift_of_all_cells_V": {"mean": -0.335, "standard_error": 0.084, "cells": 124, "mean_from_the_stack_with_no_layer": -0.061}, "r2SCAN": {"vacuum_step_hafnia_less_silica_eV": -3.384, "slab_gap_eV": 0.82, "highest_filled_state_shares": {"Si": 0.01, "O": 0.94, "Hf": 0.0, "Mo": 0.0, "P": 0.05}, "lowest_empty_state_shares": {"Si": 0.0, "O": 0.36, "Hf": 0.04, "Mo": 0.59, "P": 0.01}, "threshold_shift_V": 0.982, "largest_force_left_eV_per_angstrom": 0.062, "dopants": {"Mo": {"effective_coordination_number": 4.68, "oxygen_bond_angstrom": 1.849, "share_of_its_oxygens_on_Si": 0.24, "share_of_its_oxygens_on_Hf": 0.52}, "P": {"effective_coordination_number": 3.91, "oxygen_bond_angstrom": 1.535, "share_of_its_oxygens_on_Si": 0.19, "share_of_its_oxygens_on_Hf": 0.44}}, "Si_O_Si_bridges": 44, "oxygens_on_one_Si": 8, "O_O_bonds": 0}, "structure_from_the_learned_potentials": {"cell_angstrom": [10.5, 10.5, 31.0], "elements": "Si O O O O O Si Si Si O O Si O O O O Si O Si O O Si Si O O O Si O O Si O O Si Si O Si O Si O O Si Si Si O O O O O Si O O O O O O O O O Si O O O Si O Si O Si O O O Si O Hf Hf Hf O O O O O O O O O O O O Hf Hf Hf O O Hf Hf Hf O Hf Hf O Hf Hf O O O O O Hf O O O Hf Hf O Hf O O O Hf O Hf O O O O O O O O Hf O O O O O O Hf Hf Hf O Hf O O O O O O O Mo O O O P O P O O O O O O O O O Mo O Mo P O O Mo O P O O", "tags": "111000101110100101011000000101000111100011001001010100101011011010010101222211222112211111121122212121211122111121112212211112222212212122211122111111111111111111111111111111", "positions_angstrom": [[9.677, 6.259, 11.279], [9.079, 5.385, 10.032], [5.831, 9.198, 11.411], [1.648, 9.165, 5.814], [3.771, 7.743, 5.436], [7.476, 1.032, 6.077], [2.069, 2.595, 13.323], [8.667, 5.42, 8.49], [6.268, 7.855, 14.957], [2.176, 0.998, 13.372], [5.05, 2.788, 11.73], [5.131, 8.196, 6.223], [7.027, 8.26, 16.357], [7.151, 5.95, 8.37], [3.136, 3.356, 7.379], [6.636, 8.971, 13.854], [9.757, 3.975, 6.468], [8.574, 6.052, 12.438], [4.71, 3.02, 7.351], [6.618, 0.881, 12.807], [1.779, 4.332, 9.538], [0.182, 9.459, 6.43], [2.316, 7.725, 6.132], [6.136, 0.165, 8.099], [9.752, 8.157, 6.093], [8.655, 4.036, 7.656], [6.038, 0.501, 6.54], [4.389, 0.259, 9.934], [9.465, 2.635, 5.663], [1.781, 4.542, 11.149], [4.958, 1.707, 6.413], [1.26, 6.576, 5.713], [10.224, 6.617, 6.278], [4.328, 9.353, 10.794], [3.468, 3.361, 13.632], [6.555, 2.169, 11.81], [8.405, 10.397, 15.638], [5.891, 5.716, 7.381], [1.317, 1.88, 8.681], [0.708, 3.971, 7.185], [5.592, 1.178, 9.312], [4.363, 4.079, 12.457], [0.189, 0.71, 8.84], [9.818, 6.382, 7.849], [0.606, 9.527, 12.571], [0.458, 9.828, 8.006], [9.933, 0.17, 5.714], [6.802, 1.483, 10.34], [9.016, 1.282, 6.43], [1.474, 3.118, 11.903], [6.062, 6.858, 6.207], [10.344, 0.105, 10.323], [9.345, 1.273, 8.051], [4.539, 5.926, 8.273], [3.815, 7.975, 10.041], [2.402, 7.455, 7.743], [9.905, 7.856, 10.903], [9.585, 5.311, 5.54], [2.109, 9.914, 13.042], [3.326, 4.894, 11.508], [4.741, 8.423, 7.794], [3.204, 9.582, 11.919], [9.946, 9.41, 11.42], [5.104, 2.772, 8.896], [6.908, 9.802, 12.499], [5.697, 9.625, 5.717], [1.774, 3.389, 8.25], [0.676, 5.644, 11.547], [5.662, 4.224, 6.782], [5.589, 5.034, 12.883], [3.788, 7.325, 8.549], [8.451, 9.696, 11.998], [4.4, 4.556, 25.124], [7.9, 9.809, 25.142], [6.15, 1.892, 24.027], [7.9, 0.777, 23.75], [2.642, 7.477, 21.911], [5.628, 1.112, 17.602], [6.151, 8.514, 25.511], [4.401, 3.303, 23.539], [7.903, 8.558, 23.557], [9.576, 7.439, 21.974], [6.118, 9.754, 21.333], [6.148, 5.704, 25.557], [6.146, 0.458, 25.563], [2.662, 2.22, 21.96], [6.112, 2.368, 21.89], [1.029, 7.511, 17.769], [4.212, 8.696, 21.326], [9.94, 3.979, 17.772], [6.336, 3.23, 19.064], [4.4, 0.776, 23.742], [9.514, 6.182, 20.289], [0.895, 3.103, 21.262], [4.399, 9.81, 25.139], [0.899, 0.777, 23.743], [0.9, 4.558, 25.13], [7.957, 3.064, 21.242], [4.402, 8.556, 23.556], [6.1, 0.292, 19.514], [7.898, 4.556, 25.128], [1.273, 3.808, 18.913], [2.65, 0.46, 25.56], [9.679, 2.118, 21.904], [4.301, 1.825, 19.742], [0.46, 7.638, 19.847], [2.651, 7.146, 24.036], [9.646, 3.264, 25.503], [2.479, 9.882, 21.119], [2.31, 6.131, 18.747], [4.334, 3.175, 21.418], [0.931, 8.605, 21.474], [9.653, 8.516, 25.513], [7.928, 8.814, 21.508], [10.383, 4.775, 21.306], [0.393, 4.864, 16.111], [7.9, 6.032, 23.744], [9.649, 1.895, 24.031], [7.768, 7.42, 20.027], [9.651, 7.147, 24.037], [2.652, 5.705, 25.557], [9.536, 0.146, 17.982], [9.654, 9.837, 21.102], [9.355, 2.946, 19.495], [4.342, 9.743, 19.49], [2.651, 3.265, 25.495], [0.895, 3.304, 23.545], [9.651, 0.46, 25.564], [2.65, 1.893, 24.026], [7.899, 3.304, 23.542], [7.71, 1.206, 20.345], [9.65, 5.705, 25.557], [0.901, 6.029, 23.743], [2.575, 9.137, 14.416], [0.9, 8.555, 23.555], [9.624, 0.884, 19.724], [0.9, 9.811, 25.138], [6.15, 7.147, 24.036], [6.148, 3.262, 25.496], [2.586, 0.241, 19.209], [10.024, 5.891, 18.378], [5.276, 4.961, 21.116], [4.401, 6.029, 23.739], [2.65, 8.517, 25.509], [7.126, 3.796, 14.785], [6.214, 7.307, 21.95], [1.07, 3.029, 14.517], [6.155, 6.284, 20.326], [5.524, 3.76, 16.864], [4.74, 7.276, 19.909], [7.52, 3.408, 12.202], [3.099, 7.698, 14.888], [3.01, 1.686, 17.48], [10.366, 3.785, 15.119], [2.348, 7.501, 16.239], [2.934, 6.652, 13.879], [6.168, 5.662, 18.47], [7.304, 9.631, 18.591], [9.467, 4.329, 14.054], [2.656, 4.476, 20.751], [7.763, 5.006, 20.649], [9.832, 8.235, 16.879], [9.759, 2.773, 16.141], [7.39, 4.855, 13.512], [6.894, 6.422, 14.546], [8.435, 9.39, 16.965], [6.576, 4.269, 17.941], [7.955, 4.324, 17.39], [4.642, 7.924, 15.274], [4.529, 2.46, 17.877], [1.688, 9.338, 18.303], [2.475, 4.725, 19.213], [3.749, 4.143, 18.595], [1.074, 1.392, 19.972]]}, "structure_after_r2SCAN": {"cell_angstrom": [10.5, 10.5, 31.0], "elements": "Si O O O O O Si Si Si O O Si O O O O Si O Si O O Si Si O O O Si O O Si O O Si Si O Si O Si O O Si Si Si O O O O O Si O O O O O O O O O Si O O O Si O Si O Si O O O Si O Hf Hf Hf O O O O O O O O O O O O Hf Hf Hf O O Hf Hf Hf O Hf Hf O Hf Hf O O O O O Hf O O O Hf Hf O Hf O O O Hf O Hf O O O O O O O O Hf O O O O O O Hf Hf Hf O Hf O O O O O O O Mo O O O P O P O O O O O O O O O Mo O Mo P O O Mo O P O O", "tags": "111000101110100101011000000101000111100011001001010100101011011010010101222211222112211111121122212121211122111121112212211112222212212122211122111111111111111111111111111111", "positions_angstrom": [[9.659, 6.273, 11.277], [9.072, 5.388, 10.041], [5.837, 9.228, 11.36], [1.648, 9.165, 5.814], [3.771, 7.743, 5.436], [7.476, 1.032, 6.077], [2.034, 2.629, 13.362], [8.667, 5.42, 8.49], [6.311, 7.913, 14.917], [2.161, 1.035, 13.359], [5.006, 2.818, 11.765], [5.131, 8.196, 6.223], [7.114, 8.443, 16.268], [7.151, 5.95, 8.37], [3.136, 3.356, 7.379], [6.661, 8.98, 13.779], [9.757, 3.975, 6.468], [8.541, 6.063, 12.44], [4.71, 3.02, 7.351], [6.576, 0.9, 12.799], [1.786, 4.313, 9.562], [0.182, 9.459, 6.43], [2.316, 7.725, 6.132], [6.136, 0.165, 8.099], [9.752, 8.157, 6.093], [8.655, 4.036, 7.656], [6.038, 0.501, 6.54], [4.374, 0.283, 9.906], [9.465, 2.635, 5.663], [1.758, 4.564, 11.161], [4.958, 1.707, 6.413], [1.26, 6.576, 5.713], [10.224, 6.617, 6.278], [4.328, 9.377, 10.75], [3.43, 3.4, 13.682], [6.504, 2.188, 11.807], [8.192, 10.8, 15.486], [5.891, 5.716, 7.381], [1.317, 1.88, 8.681], [0.708, 3.971, 7.185], [5.59, 1.188, 9.292], [4.328, 4.107, 12.497], [0.189, 0.71, 8.84], [9.818, 6.382, 7.849], [0.611, 9.535, 12.573], [0.458, 9.828, 8.006], [9.933, 0.17, 5.714], [6.778, 1.512, 10.348], [9.016, 1.282, 6.43], [1.426, 3.174, 11.967], [6.062, 6.858, 6.207], [10.365, 0.107, 10.327], [9.345, 1.273, 8.051], [4.539, 5.926, 8.273], [3.817, 7.984, 10.039], [2.402, 7.455, 7.743], [9.875, 7.871, 10.926], [9.585, 5.311, 5.54], [2.119, 9.961, 12.989], [3.295, 4.93, 11.56], [4.741, 8.423, 7.794], [3.199, 9.631, 11.866], [9.949, 9.429, 11.412], [5.104, 2.772, 8.896], [6.906, 9.84, 12.439], [5.697, 9.625, 5.717], [1.774, 3.389, 8.25], [0.661, 5.676, 11.554], [5.662, 4.224, 6.782], [5.564, 5.048, 12.942], [3.788, 7.325, 8.549], [8.458, 9.76, 11.975], [4.261, 5.243, 24.985], [7.761, 10.495, 25.004], [6.01, 2.578, 23.889], [7.761, 1.463, 23.611], [2.507, 8.168, 21.773], [5.543, 1.822, 17.429], [6.012, 9.201, 25.373], [4.262, 3.99, 23.401], [7.764, 9.244, 23.418], [9.46, 8.094, 21.831], [5.995, 10.364, 21.122], [6.008, 6.39, 25.418], [6.007, 1.144, 25.425], [2.518, 2.853, 21.811], [5.993, 2.99, 21.753], [0.985, 8.15, 17.637], [4.065, 9.371, 21.134], [9.904, 4.595, 17.643], [6.315, 3.928, 18.938], [4.261, 1.462, 23.603], [9.442, 6.861, 20.107], [0.749, 3.752, 21.066], [4.26, 10.497, 25.0], [0.76, 1.464, 23.604], [0.76, 5.244, 24.991], [7.786, 3.681, 20.999], [4.263, 9.242, 23.417], [5.99, 0.835, 19.24], [7.759, 5.242, 24.989], [1.21, 4.46, 18.841], [2.511, 1.147, 25.421], [9.514, 2.821, 21.753], [4.22, 2.511, 19.588], [0.301, 8.397, 19.678], [2.512, 7.833, 23.898], [9.507, 3.951, 25.364], [2.339, 10.539, 20.908], [2.188, 6.825, 18.813], [4.208, 3.801, 21.295], [0.801, 9.296, 21.332], [9.514, 9.203, 25.374], [7.81, 9.462, 21.372], [10.396, 5.499, 21.099], [0.44, 5.082, 15.931], [7.761, 6.718, 23.605], [9.51, 2.581, 23.893], [7.677, 8.089, 19.877], [9.512, 7.834, 23.899], [2.512, 6.391, 25.418], [9.357, 0.516, 17.923], [9.517, 10.526, 21.007], [9.29, 3.568, 19.363], [4.194, 10.4, 19.302], [2.512, 3.951, 25.356], [0.756, 3.991, 23.407], [9.512, 1.146, 25.425], [2.511, 2.58, 23.887], [7.76, 3.991, 23.404], [7.568, 1.806, 20.079], [9.51, 6.391, 25.419], [0.762, 6.716, 23.605], [2.657, 9.212, 14.349], [0.761, 9.241, 23.417], [9.5, 1.473, 19.533], [0.761, 10.498, 25.0], [6.011, 7.833, 23.897], [6.01, 3.949, 25.358], [2.47, 0.926, 18.978], [10.007, 6.531, 18.206], [5.215, 5.575, 20.966], [4.262, 6.716, 23.6], [2.511, 9.203, 25.371], [7.168, 3.837, 14.823], [6.152, 7.929, 21.826], [1.04, 2.983, 14.612], [6.072, 6.932, 20.204], [5.468, 4.472, 16.761], [4.656, 7.928, 19.786], [7.475, 3.425, 12.223], [3.157, 7.818, 14.912], [2.936, 2.407, 17.333], [10.376, 3.877, 15.102], [2.389, 7.788, 16.277], [2.942, 6.67, 14.035], [6.123, 6.348, 18.346], [7.048, 10.118, 18.278], [9.492, 4.311, 13.988], [2.606, 5.105, 20.669], [7.716, 5.665, 20.514], [9.862, 8.8, 16.632], [9.715, 3.081, 16.275], [7.374, 4.863, 13.508], [6.905, 6.453, 14.606], [8.327, 9.778, 16.787], [6.541, 4.961, 17.806], [7.922, 5.016, 17.263], [4.696, 8.029, 15.288], [4.456, 3.162, 17.759], [1.635, 10.009, 18.065], [2.404, 5.398, 19.149], [3.661, 4.858, 18.464], [0.943, 2.011, 19.767]]}, "run_times": ["melt and quench of 2 cells with the learned potential PET-MAD, 64 runs (174 atoms): 2,265 to 5,448 s each on 4 vCPUs (AMD EPYC, Intel Xeon).", "r²SCAN relaxation, 127 runs (174 atoms): 117 to 1,138 s each on 16 vCPUs (AMD EPYC, Intel Xeon).", "HSE06 single point, 4 runs (174 atoms): 547 to 857 s each on 16 vCPUs (AMD EPYC)."]}